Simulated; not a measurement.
{"formula": "Rb2HgZr3O8", "space_group": "R3m", "property": "effective masses", "method": {"name": "r²SCAN without spin–orbit coupling or phonons, as the bare bands' conductivity masses, averaged over each edge's carriers at 300 K", "program": "The DFT code and BoltzTraP2 26.3.1", "known_error": "In our tests against HSE06 with spin–orbit coupling, r²SCAN's mean masses were 8% off for the electrons of 12 semiconductors and 13% off for the holes of nine, which were mostly too light."}, "notes": ["A carrier's mass is the harmonic mean over directions.", "The distance to the next band is the least at one k-point, among the states within 0.1 eV of the edge.", "Spin–orbit coupling on its heavy atoms can change the masses markedly.", "Coordinates of k are in the reciprocal axes of the conventional cell.", "The remaining notes are on the crystal's structure and ground state.", "The gap in r²SCAN is typically 20 to 30% too narrow, by our tests."], "values": {"electron_mass_mₑ": 0.59, "electron_masses_by_direction_mₑ": {"in the ab plane": 0.49, "along c": 1.0}, "electron_density_of_states_mass_mₑ": 0.6, "effective_density_of_conduction_states_at_300_K_per_cm3": 1.2e+19, "conduction_bottom_at": "Γ", "distance_to_the_next_conduction_band_eV": 1.4, "hole_mass_mₑ": 2.5, "hole_masses_by_direction_mₑ": {"in the ab plane": 1.7, "along c": 44}, "hole_density_of_states_mass_mₑ": 5.8, "effective_density_of_valence_states_at_300_K_per_cm3": 3.5e+20, "valence_top_at": "zone-boundary point k = (0, 0, 1.5)", "distance_to_the_next_valence_band_eV": 0.0}, "structure": {"cell": {"a": 6.575, "c": 20.355}, "sites": [["Rb", "3a", 0, 0, 0], ["Rb", "3a", 0, 0, 0.3609], ["Hg", "3a", 0, 0, 0.5581], ["Zr", "9b", 0.1688, 0.8312, 0.8308], ["O", "3a", 0, 0, 0.2191], ["O", "3a", 0, 0, 0.7823], ["O", "9b", 0.1504, 0.8496, 0.1158], ["O", "9b", 0.1882, 0.8118, 0.5557]], "relaxed_in": "r²SCAN", "starting_structure": "a calculated one from the Alexandria database"}, "ground_state": {"method": "r²SCAN", "program": "dft", "energy_above_hull_meV_per_atom": 83, "magnetic_order": "none"}, "notes_on_the_results": {"notes": ["Two bands meet at the valence top, to within 5 meV."]}, "run_times": {"this_property": ["r²SCAN single point with band energies (14 atoms, 50 k-points, bands at 28 k-points): 21 s on 4 vCPUs (Intel Xeon).", "r²SCAN single point with band energies, 5 runs (14 atoms, 50 k-points): from 11 s (bands at 81 k-points) to 22 s (bands at 320 k-points) on 16 vCPUs, summing to 89 s.", "BoltzTraP2, band interpolation and Boltzmann transport (14 atoms, 4 bands, 388 irreducible k-points): 11 s on 4 vCPUs (AMD EPYC).", "Together these used 26 vCPU-minutes."]}}